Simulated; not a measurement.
{"formula": "Ca3Ga2Al9", "space_group": "Immm", "property": "electric field gradients and quadrupole couplings", "method": {"name": "r²SCAN", "program": "dft", "known_error": "In our tests on 74 crystals, 83 quadrupole couplings of various elements lay typically 10% from the measured ones, and within 25% four times in five, though small ones can be far off."}, "notes": ["The gradients are for atoms at rest. Vzz is the tensor's principal value of largest size. A coupling is the size of eQVzz/h, for the isotope's tabulated quadrupole moment Q (Stone, IAEA, INDC(NDS)-0833, 2021). A site's number counts its element's sites in the structure's order."], "caution": "Some of these results are doubtful; see the notes after them.", "structure": {"cell": {"a": 4.484, "b": 10.069, "c": 12.491}, "sites": [["Ca", "2a", 0, 0, 0], ["Ca", "4i", 0, 0, 0.3075], ["Ga", "4h", 0, 0.1937, 0.5], ["Al", "2d", 0.5, 0, 0.5], ["Al", "8l", 0, 0.2757, 0.1433], ["Al", "8l", 0, 0.3695, 0.3455]], "relaxed_in": "r²SCAN", "starting_structure": "a calculated one from the Alexandria database"}, "values": {"sites": {"Ca1": {"Vzz_1e21_V_per_m2": -1.09, "asymmetry": 0.23, "isotope": "43Ca", "quadrupole_coupling_size_MHz": 1.07, "highest_NQR_line_MHz": 0.228}, "Ca2": {"Vzz_1e21_V_per_m2": 0.5, "asymmetry": 0.46, "isotope": "43Ca", "quadrupole_coupling_size_MHz": 0.492, "highest_NQR_line_MHz": 0.103}, "Ga": {"Vzz_1e21_V_per_m2": 3.77, "asymmetry": 0.11, "isotope": "69Ga", "quadrupole_coupling_size_MHz": 15.6, "highest_NQR_line_MHz": 7.81}, "Al1": {"Vzz_1e21_V_per_m2": -1.58, "asymmetry": 0.36, "Vzz_axis": "along c", "isotope": "27Al", "quadrupole_coupling_size_MHz": 5.6, "highest_NQR_line_MHz": 1.64}, "Al2": {"Vzz_1e21_V_per_m2": -1.85, "asymmetry": 0.49, "Vzz_axis": "at 60° to its shortest bond (to Al)", "isotope": "27Al", "quadrupole_coupling_size_MHz": 6.56, "highest_NQR_line_MHz": 1.89}, "Al3": {"Vzz_1e21_V_per_m2": 0.53, "asymmetry": 0.57, "Vzz_axis": "at 25° to its shortest bond (to Ga)", "isotope": "27Al", "quadrupole_coupling_size_MHz": 1.87, "highest_NQR_line_MHz": 0.531}}}, "ground_state": {"method": "r²SCAN", "program": "dft", "energy_above_hull_meV_per_atom": 65, "magnetic_order": "none"}, "notes_on_the_results": {"notes": ["By Löwdin's projections, Al1's p orbital along the axis of Vzz holds 0.77 electrons, and the two across it 0.64 each on average; Al2's p orbital along the axis of Vzz holds 0.82 electrons, and the two across it 0.65 each on average; Al3's p orbital along the axis of Vzz holds 0.73 electrons, and the two across it 0.78 each on average. These counts move charge from anions to cations, so they compare only between sites with like neighbours, and to about 0.03 electron. In our tests an imbalance of under 0.2 electron followed the gradient poorly.", "At Ca1, Ca2 and Ga, a coarser mesh of k-points may change the gradient by up to a quarter, or by 0.04 × 10²¹ V/m² where it is small."]}, "run_times": {"this_property": ["r²SCAN single point with electric field gradients, 2 runs (14 atoms): 8 s (324 k-points) and 10 s (675 k-points) on 16 vCPUs (AMD EPYC).", "r²SCAN single point (14 atoms, 324 k-points): 10 s on 16 vCPUs (AMD EPYC).", "Together these used 7.5 vCPU-minutes."]}}